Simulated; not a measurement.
{"formula": "Cu2InAlS4", "space_group": "I-4", "property": "point defect", "of": {"defect": "In vacancy"}, "method": {"name": "r²SCAN supercell at one k-point, searched from several starting structures in PBEsol, corrected for its size, and set against HSE06's band edges", "program": "VASP 6.6.1, with our DFT code for the band edges and the permittivity, and pydefect 0.10.1 for the correction"}, "notes": ["Charges from +1 to −3 were calculated, in a supercell of 48 atoms whose images lie 10.1 Å apart. There, at one mean-value k-point, away from Γ, VASP relaxed 25 defect structures with PBEsol, and then, with r²SCAN, the best at each charge that the defect held. A relaxation stops, often at its first step in the second functional, once it is predicted to gain under 4 meV more in the first or 8 meV in the second, and that gain is counted. One that runs out of steps may have up to 50 meV left. The size correction (after Kumagai and Oba) uses a static permittivity of 9.2 to 9.7 by axis.", "At a charge of −1 or above, the vacancy's holes can bond the anions around it in many ways. So further starting structures brought those anions together, or moved one towards the empty site. The most promising new structures, if any, were also relaxed in r²SCAN, and count where it finds them clearly lower. A still lower one isn't ruled out.", "The remaining notes are on the crystal's structure and ground state.", "r²SCAN puts Cu's and Ag's filled d levels too high, so such a compound's gap is typically 0.6 to 1.1 eV too narrow, and can close."], "caution": "Some of these results are doubtful; see the notes after them.", "structure": {"cell": {"a": 5.406, "c": 10.805}, "sites": [["Cu", "2a", 0, 0, 0], ["Cu", "2c", 0, 0.5, 0.25], ["In", "2b", 0, 0, 0.5], ["Al", "2d", 0, 0.5, 0.75], ["S", "8g", 0.2319, 0.2399, 0.8674]], "relaxed_in": "r²SCAN", "starting_structure": "a calculated one from the Materials Project"}, "values": {"host_band_gap_eV": 2.06, "stable_charges": [0, -1, -2, -3], "further_charges_may_be_stable": true, "transition_levels": [{"charges": "0/-1", "above_valence_band_eV": null, "below_conduction_band_eV": null}, {"charges": "-1/-2", "above_valence_band_eV": null, "below_conduction_band_eV": null}, {"charges": "-2/-3", "above_valence_band_eV": null, "below_conduction_band_eV": null}], "formation_energy_with_fermi_level_at_valence_band_top_eV": {"0": null, "-1": null, "-2": null, "-3": 5.56}, "formation_energy_with_fermi_level_in_mid_gap_eV": null, "growth_for_these_energies": {"favours_the_defect": "most", "chemical_potentials_from_elements_at_0_K_eV": {"In": -1.86}, "in_equilibrium_with": ["solid CuInS₂ from the Materials Project", "solid Cu₂InS₃ from Alexandria", "solid CuIn₅S₈ from the Materials Project"]}, "opposite_growth": {"chemical_potentials_from_elements_at_0_K_eV": {"In": -0.25}, "in_equilibrium_with": ["elemental Cu", "solid CuInS₂ from the Materials Project", "solid InS from the Materials Project"], "adds_to_formation_energy_eV": 1.62}, "unpaired_electrons": {"-1": 2, "-2": 1, "-3": 0}}, "ground_state": {"method": "r²SCAN", "program": "our DFT code", "energy_above_hull_meV_per_atom": 5, "magnetic_order": "none"}, "notes_on_the_results": {"notes": ["Aligned by the mean electrostatic potential, HSE06's valence-band top lies 0.77 eV below r²SCAN's, and its conduction-band bottom 0.10 eV above r²SCAN's, whose gap is 1.19 eV with the supercell's settings. Unless it is said below, a deep level stays put while those edges move, so its depth changes by that edge's shift.", "The level (0/−1) isn't given: a further hole may well be held like the one before it, but this method can't show how deeply. It isn't known whether the defect can turn positive. It isn't clear whether one of its orbitals shifts with a band edge from r²SCAN to HSE06, which leaves its formation energy, its level (−1/−2) and its level (−2/−3) unsettled.", "At a charge of −3, its 4 nearest S (at first 2.48 Å away) move about 0.15 Å inwards. At a charge of −2, with one unpaired electron, its 4 nearest S (at first 2.48 Å away) move about 0.15 Å inwards. At a charge of −1, with two unpaired electrons, its 4 nearest S (at first 2.48 Å away) move about 0.1 Å inwards.", "These energies put the crystal 5 meV per atom above its competing phases of other formulas, which is within the functional's error, so it is taken as level with them, which narrows the chemical potentials' range or fixes them.", "At a charge of −2 the defect can capture a hole from the valence-band top, which frees 1.42 eV. Its luminescence isn't settled, since its level (−1/−2) turns on whether one of its orbitals moves with a band edge, which is in doubt, so these numbers are only for information. The atoms then move, by 0.7 amu^½ Å in mass-weighted distance, and give 0.08 eV to phonons, so the emission peaks at 1.34 eV. Of that relaxation, 0.06 eV is the correction for the cell's size, mostly for the ions' polarisation beyond it. The motion and its forces are only those within the cell. They relax too little within the cell for the phonons' energy to be told from noise, but by a classical estimate the band is 0.15 eV wide at half its height at 300 K. As it came, that energy is 41 meV, for a Huang–Rhys factor of 2.0, which is only for information. The two states' parabolas cross 5.5 eV up, which is the classical barrier to capture without light. Any error in HSE06's gap passes into these energies.", "These further numbers aren't settled. By r²SCAN's own states, at +1, 0, −1, −2 and −3, (0/−1) lies 0.09 eV inside the valence band.", "With the Fermi level at the conduction-band bottom, Cu on In's site and a distant vacancy of Cu together cost 1.7 eV less, so there this vacancy may turn into such a pair.", "These numbers aren't settled, and are only for information. With the Fermi level at the valence-band top, the formation energy came out at 2.12 eV or less at a charge of 0, 2.25 eV at −1 and 3.67 eV at −2. A bound isn't a run's energy, but that of the next charge with a weakly bound carrier added. Counted from the valence-band top, the runs put the level (−1/−2) at 1.42 eV and the level (−2/−3) at 1.89 eV. In mid-gap the formation energy came out at 1.22 eV.", "With the Fermi level at the valence-band top, the formation energy is 3.06 eV at a charge of +1. By these runs that charge is never stable, and in a larger cell the defect may not keep it.", "With the Fermi level less than 0.21 eV below the conduction-band bottom its energy is below zero, so it would form until it had pushed the Fermi level back.", "The size correction reaches 3.0 eV, so the energy at a charge of −2 and −3 is less sure. Each charge's spin was chosen at a k-point that splits degenerate levels, and in PBEsol unless another came close there, so a higher one may be the true one."], "on_the_method": {"known_error": "This sort of defect wasn't checked systematically, but donors' levels deeper than 0.1 eV were 0.4 eV from measured ones on average, and anion vacancies' 0.6 eV; formation energies were 0.5 eV off for Schottky and Frenkel pairs, nearly all in halides, and a like calculation of neutral oxygen vacancies was 0.8 eV off."}}, "run_times": {"this_property": ["Our DFT code, r²SCAN single point (8 atoms, 75 k-points): 6 s on 4 vCPUs (Intel Xeon 6975P-C).", "Our DFT code, HSE06 single point (8 atoms, 5×5×5 k-mesh): 42 s on 16 vCPUs (AMD EPYC).", "Our DFT code, r²SCAN single point with band energies (8 atoms, 128 k-points, bands at 4 k-points): 8 s on 4 vCPUs (AMD EPYC).", "Our DFT code, r²SCAN DFPT Γ-point phonons, permittivity and Born charges with their ground state (8 atoms, 128 k-points, further k-points of its own for the field's response): 32 s on 16 vCPUs (AMD EPYC 9R45).", "pydefect, finite-size charge corrections, 31 runs: 2 to 4 s each on 4 vCPUs (AMD EPYC), summing to 74 s.", "Its runs, timed or not, include those on the perfect crystal, and any on an element, but not those behind its hull of competing phases."]}}